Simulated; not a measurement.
{"material": "amorphous Si₂N₂O", "defect": "Se in place of N", "method": "These results are calculated by density functional theory, in the hybrid HSE06 unless a key names another functional. The film is modelled by 6 periodic cells, with no surface, which were chosen from 32 for a low energy, a wide gap and few dangling bonds. First the learned potential PET-MAD-S 1.6 quenched 1 from the melt at about 60 K/ps, with springs to keep hot anions from pairing; learned NEP potentials quenched 5 from the melt at about 4 K/ps and a chosen density, with springs against gas molecules, and the learned PET-MAD-S 1.6 annealed those. r²SCAN then aged each by keeping whichever of over 100 local disturbances lowered it, and r²SCAN+rVV10 relaxed it to zero stress. Plain r²SCAN then relaxed its atoms once more. Each site is a random N atom of a cell. The film only relaxes about the defect, and isn't melted or annealed with it, so an impurity that was there during growth may be bonded otherwise. Our plane-wave PAW DFT code relaxed each charge at fixed volume and spin, first in r²SCAN (500 eV) from distorted starts and from the neighbouring charges' structures, and then in HSE06 (450 eV) from the best of those, at the k-point (¼, ¼, ¼), with Γ too for the band edges. Spin–orbit coupling and zero-point motion are left out. Charged cells have Kumagai and Oba's correction, and vertical levels that of Gake et al., both in our own code, with the film's dielectric constants from perturbation theory in r²SCAN, at Γ in one to three of its cells.", "known_error": "In our tests, mostly on vacancies, H and main-group guests in oxides and nitrides, a site's thermodynamic level in HSE06 moved by 0.05 eV in VASP at the same structures (root mean square), by 0.2 in a cell four times as large, and by 0.2 with 60% more starts, which moved a mean of six sites by 0.1. Most hardly moved, and a few by 1 eV or more. Those starts moved HSE06's vertical levels by 0.4 eV, and formation energies in both HSE06 and r²SCAN by 0.2, apart from two sites in Si₃N₄. Where we compared them, HSE06's gaps of such cells lay from about 1.5 eV under measured ones (SiO₂ and AlN) to about 1 over (Nb₂O₅), so whether a level near an edge is in a real film's gap isn't settled.", "check_against_measurements": "We found no measured level of an identified defect in an amorphous nitride. In HSE06, eleven vertical levels in amorphous oxides were 0.9 eV from measured absorption, photoemission and detrapping energies (root mean square), which misses our bar of 0.6, though an absorption also has the attraction that these leave out. The error in a change was 1.2 eV, against 2.1 for predicting none. HSE06's thermodynamic levels in two silicate glasses failed against redox potentials in melts: under 80% of pairs were in order, and changes were worse than predicting none. A melt compensates each charge and these cells don't, and the errors follow the defect's charge, by about 1 eV for each unit.", "warnings": ["Some of these results are doubtful; see the notes after them."], "definitions": "A level is the Fermi level at which two relaxed charges are equal in energy, whatever barrier lies between them. A vertical level keeps the atoms of its first charge, and has no attraction between electron and hole. Each method's edges are its own highest filled and lowest empty levels of the same cell with nothing added. They can be tail states, and they and the film's own traps can lie on the miscoordinated atoms that a fast quench leaves. U is the level at which a charge gains an electron less that at which it loses one. It is given only at sites where every carrier is on or beside the defect, so its mean needn't be the difference of the mean levels. A carrier counts as spread if under about half of it lies in a sphere of 15 atoms' volume. So small a cell can't hold a shallow, hydrogen-like state. A state with no unpaired electron is spin-restricted. Each method has its own state of each charge, which is the lowest that it found, except that one with a spread carrier has to be 0.7 eV lower to count, and one with a carrier trapped elsewhere 0.5 eV. Charges that weren't tried can be lower, as the film itself can trap further carriers. A bond is any contact within 0.45 Å of the covalent radii's sum that no third atom bridges at over 80°. Formation energies have the Fermi level at the method's own valence edge, and exchange atoms with trigonal Se and N₂ molecules. They leave out what the glass itself gained, where undoing the defect shows a gain. An atom's spin or share is that in its Voronoi cell.", "charges_tried": ["+2", "+1", "0", "−1"], "site": "6 of 6", "place_angstrom": [5.32, 9.5, 9.59], "bonds_of_the_N_that_was_there_in_r2scan": "Si at 1.71, Si at 1.76, Si at 1.81 Å", "the_host_cells_atoms_by_number_of_bonds_in_r2scan": {"N": {"3": 44}, "O": {"2": 20, "3": 2}, "Si": {"4": 42, "5": 2}}, "structure_before_relaxing_made_from_the_r2scan_host": {"lattice_angstrom": [[10.602, 0.083, -0.054], [0.084, 11.062, -0.032], [-0.054, -0.032, 10.816]], "positions_angstrom": {"N1": [1.18, 4.73, 6.43], "N2": [1.58, 5.72, 3.87], "N3": [7.95, 3.45, 2.6], "N4": [6.39, 2.63, 0.89], "N5": [0.71, 10.54, 4.69], "N6": [7.68, 6.04, 6.36], "N7": [5.09, 1.87, 3.32], "N8": [0.5, 0.35, 10.41], "N9": [1.75, 10.67, 7.6], "N10": [3.73, 3.99, 5.15], "N11": [10.57, 3.55, 3.62], "N12": [10.17, 7.51, 6.52], "N13": [0.47, 1.92, 6.33], "N14": [1.13, 6.64, 10.46], "N15": [5.77, 1.3, 9.47], "N16": [9.42, 2.08, 1.14], "N17": [10.58, 5.58, 1.64], "N18": [3.13, 9.51, 5.32], "N19": [6.38, 7.42, 2.72], "N20": [7.07, 0.59, 7.64], "N21": [2.62, 10.17, 10.61], "N22": [6.09, 7.38, 8.45], "N23": [8.04, 8.15, 4.47], "N24": [5.72, 9.97, 3.44], "N25": [0.22, 8.9, 9.09], "N26": [7.38, 8.5, 0.16], "N27": [8.34, 10.9, 10.56], "N28": [8.08, 9.09, 7.98], "N29": [3.73, 8.57, 7.42], "N30": [8.54, 4.3, 10.58], "N31": [3.04, 10.73, 2.77], "N32": [9.77, 10.49, 6.89], "N33": [2.86, 6.34, 1.61], "N34": [1.71, 4.02, 0.22], "N35": [4.87, 0.29, 1.04], "N36": [4.46, 8.61, 1.33], "N37": [9.27, 6.07, 4.09], "N38": [8.59, 10.11, 2.65], "N39": [3.58, 7.42, 9.87], "N40": [3.68, 2.65, 10.72], "N41": [8.71, 1.93, 9.42], "N42": [9.44, 1.37, 3.97], "N43": [8.12, 6.32, 1.61], "O44": [0.46, 10.69, 2.09], "O45": [4.87, 2.58, 7.28], "O46": [5.35, 7.4, 5.78], "O47": [2.03, 2.79, 8.4], "O48": [5.41, 4.29, 3.02], "O49": [7.57, 10.56, 5.29], "O50": [3.0, 5.02, 9.05], "O51": [4.33, 0.14, 7.2], "O52": [5.16, 5.25, 7.16], "O53": [7.67, 3.92, 7.96], "O54": [6.46, 3.69, 5.6], "O55": [5.51, 6.3, 0.45], "O56": [1.63, 7.01, 8.02], "O57": [2.65, 6.65, 5.86], "O58": [9.03, 3.58, 5.77], "O59": [1.61, 8.43, 3.27], "O60": [1.81, 1.58, 1.53], "O61": [2.93, 3.52, 2.62], "O62": [3.9, 7.56, 3.81], "O63": [10.26, 3.92, 8.35], "O64": [10.0, 8.79, 0.72], "O65": [9.3, 6.73, 10.06], "Si66": [0.99, 6.46, 6.71], "Si67": [0.83, 3.27, 7.41], "Si68": [1.46, 5.56, 0.87], "Si69": [4.6, 0.22, 2.77], "Si70": [0.49, 0.11, 6.39], "Si71": [4.19, 3.35, 3.59], "Si72": [10.58, 5.25, 3.33], "Si73": [7.97, 6.9, 3.22], "Si74": [5.02, 3.87, 6.34], "Si75": [5.09, 8.48, 2.91], "Si76": [1.33, 10.3, 9.33], "Si77": [4.08, 7.1, 0.64], "Si78": [2.56, 2.9, 1.18], "Si79": [10.09, 2.6, 5.0], "Si80": [8.82, 3.58, 9.04], "Si81": [7.42, 0.81, 9.34], "Si82": [8.55, 9.61, 0.88], "Si83": [2.66, 3.58, 9.68], "Si84": [7.76, 4.31, 6.38], "Si85": [2.15, 9.88, 3.95], "Si86": [10.47, 7.86, 10.28], "Si87": [4.6, 8.18, 8.77], "Si88": [8.03, 3.11, 0.84], "Si89": [3.24, 10.12, 6.94], "Si90": [9.8, 8.94, 7.67], "Si91": [5.43, 1.14, 7.81], "Si92": [4.38, 9.95, 0.17], "Si93": [2.38, 5.04, 5.22], "Si94": [8.05, 10.49, 6.83], "Si95": [1.72, 11.09, 1.07], "Si96": [9.41, 2.57, 2.75], "Si97": [3.81, 7.97, 5.78], "Si98": [6.9, 8.67, 9.28], "Si99": [6.31, 2.99, 2.57], "Si100": [2.34, 6.48, 9.31], "Si101": [8.84, 7.02, 5.48], "Si102": [10.1, 10.91, 3.35], "Si103": [6.14, 6.57, 6.96], "Si104": [2.43, 7.05, 3.11], "Si105": [5.16, 1.74, 0.12], "Si106": [7.42, 9.69, 3.92], "Si107": [9.22, 5.72, 0.52], "Si108": [6.75, 7.16, 1.07], "Si109": [9.57, 1.02, 10.62], "Se110": [5.32, 9.5, 9.59]}}, "gap_in_hse06_ev": 4.62, "gap_in_r2scan_ev": 3.67, "levels": [{"charges": "+2/+1", "above_valence_edge_in_hse06_ev": 1.2, "below_conduction_edge_in_hse06_ev": 3.42, "above_valence_edge_in_r2scan_ev": 0.53}, {"charges": "+1/0", "above_valence_edge_in_hse06_ev": 3.33, "below_conduction_edge_in_hse06_ev": 1.29, "above_valence_edge_in_r2scan_ev": 2.58, "notes_on_hse06": ["Here a carrier lies mainly on the film's atoms beyond the defect's first neighbours at charge 0, in a trap that the film has anyway or that the defect made."]}, {"charges": "0/−1", "above_valence_edge_in_hse06_ev": 3.63, "below_conduction_edge_in_hse06_ev": 0.99, "above_valence_edge_in_r2scan_ev": 3.05, "notes_on_hse06": ["Here a carrier lies mainly on the film's atoms beyond the defect's first neighbours at charge 0 and −1, in a trap that the film has anyway or that the defect made."]}], "vertical_levels": [{"from_charge": "+2", "to_charge": "+1", "above_valence_edge_in_hse06_ev": 2.69, "below_conduction_edge_in_hse06_ev": 1.93}, {"from_charge": "+1", "to_charge": "+2", "above_valence_edge_in_hse06_ev": -0.32, "below_conduction_edge_in_hse06_ev": 4.94, "notes_on_hse06": ["Here it lies within the valence band."]}], "states_in_hse06": [{"charge": "+2", "unpaired_electrons": 1, "carriers": "on or beside the defect", "lowest_of_the_charges_tried_at_fermi_levels": "below 1.20 eV", "formation_energy_in_r2scan_ev": 0.59, "correction_included_in_hse06_ev": 1.12, "bonds_of_the_added_Se": "Si at 2.18, Si at 2.72 Å", "atoms_with_most_spin": [{"atom": "Se110", "spin": 0.58}, {"atom": "N26", "spin": 0.25, "from_the_added_atom_angstrom": 2.5, "bonds": "Si at 1.75, Si at 1.81, Si at 1.87 Å"}], "unpaired_electrons_tried_in_either_method": [1], "starts": {"HSE06": 1, "r²SCAN": 13}, "largest_force_ev_per_angstrom": 0.036, "relaxed_positions_of_atoms_that_moved_over_0.15_angstrom": {"N3": [8.12, 3.69, 2.28], "N7": [5.3, 1.99, 3.42], "N8": [0.34, 0.51, 10.14], "N14": [0.84, 6.52, 10.38], "N17": [10.49, 5.37, 1.78], "N21": [2.3, 10.22, 10.81], "N22": [6.17, 7.2, 8.5], "N26": [7.25, 8.47, 0.08], "N28": [8.17, 8.97, 7.75], "N31": [3.25, 10.63, 2.86], "N33": [2.65, 6.37, 1.57], "N35": [4.71, 0.44, 1.22], "N36": [4.26, 8.6, 1.5], "N41": [8.36, 2.03, 9.63], "O44": [0.33, 10.71, 1.98], "O48": [5.48, 4.38, 2.92], "O55": [5.38, 6.34, 0.56], "O63": [10.21, 3.75, 8.35], "O64": [9.85, 8.69, 0.62], "O65": [8.94, 7.17, 9.39], "Si68": [1.25, 5.52, 0.86], "Si69": [4.77, 0.36, 2.95], "Si77": [3.94, 7.13, 0.69], "Si81": [7.22, 0.67, 9.38], "Si86": [10.27, 7.84, 10.11], "Si87": [4.68, 8.03, 8.84], "Si88": [8.03, 2.87, 0.5], "Si90": [9.91, 8.92, 7.54], "Si92": [3.67, 10.17, 1.11], "Si95": [1.27, 11.32, 0.81], "Si98": [7.55, 8.04, 9.1], "Si99": [6.42, 3.12, 2.49], "Si107": [8.9, 5.08, 1.24], "Si109": [9.42, 0.99, 10.54], "Se110": [5.45, 9.81, 9.84]}}, {"charge": "+1", "unpaired_electrons": 0, "lowest_of_the_charges_tried_at_fermi_levels": "above 1.20 eV and below 3.33 eV", "formation_energy_in_r2scan_ev": 1.12, "correction_included_in_hse06_ev": 0.4, "bonds_of_the_added_Se": "Si at 2.15, Si at 2.28 Å", "unpaired_electrons_tried_in_either_method": [0], "starts": {"HSE06": 1, "r²SCAN": 10}, "largest_force_ev_per_angstrom": 0.037, "relaxed_positions_of_atoms_that_moved_over_0.15_angstrom": {"N7": [5.19, 1.92, 3.48], "N8": [0.32, 0.47, 10.19], "N15": [5.72, 1.46, 9.44], "N21": [2.31, 10.19, 10.81], "N31": [3.24, 10.61, 2.82], "N35": [4.74, 0.42, 1.19], "N36": [4.33, 8.6, 1.48], "N41": [8.53, 2.01, 9.45], "Si69": [4.76, 0.31, 2.94], "Si92": [3.69, 10.16, 1.09], "Si95": [1.28, 11.28, 0.83], "Si98": [7.07, 8.55, 9.18], "Si109": [9.4, 1.09, 10.56], "Se110": [5.29, 9.92, 9.59]}}, {"charge": "0", "unpaired_electrons": 1, "carriers": "some trapped elsewhere in the film", "lowest_of_the_charges_tried_at_fermi_levels": "above 3.33 eV and below 3.63 eV", "formation_energy_in_r2scan_ev": 3.7, "bonds_of_the_added_Se": "Si at 2.16, Si at 2.27 Å", "atoms_with_most_spin": [{"atom": "Si66", "spin": 0.56, "from_the_added_atom_angstrom": 6.4, "bonds": "O at 1.59, N at 1.74, N at 1.84 Å"}, {"atom": "N12", "spin": 0.1, "from_the_added_atom_angstrom": 6.0, "bonds": "Si at 1.72, Si at 1.74, Si at 1.74 Å"}], "other_minima": [{"uncorrected_energy_over_this_in_hse06_ev": 0.9, "unpaired_electrons": 1}, {"uncorrected_energy_over_this_in_hse06_ev": 1.81, "unpaired_electrons": 1}], "unpaired_electrons_tried_in_either_method": [1], "starts": {"HSE06": 3, "r²SCAN": 15}, "largest_force_ev_per_angstrom": 0.043, "relaxed_positions_of_atoms_that_moved_over_0.15_angstrom": {"N7": [5.2, 1.9, 3.49], "N8": [0.31, 0.46, 10.19], "N12": [9.96, 7.49, 6.69], "N15": [5.71, 1.44, 9.47], "N21": [2.3, 10.18, 10.8], "N31": [3.24, 10.59, 2.81], "N35": [4.73, 0.43, 1.19], "N41": [8.52, 2.01, 9.47], "O46": [5.52, 7.51, 5.78], "O51": [4.28, 0.19, 7.06], "O57": [3.13, 6.43, 5.85], "O61": [2.96, 3.37, 2.66], "Si66": [0.81, 6.46, 6.6], "Si69": [4.76, 0.3, 2.94], "Si87": [4.61, 8.03, 8.74], "Si92": [3.69, 10.15, 1.07], "Si95": [1.28, 11.28, 0.82], "Si98": [7.03, 8.57, 9.2], "Si109": [9.4, 1.08, 10.58], "Se110": [5.25, 9.91, 9.59]}}, {"charge": "−1", "unpaired_electrons": 0, "carriers": "some trapped elsewhere in the film", "lowest_of_the_charges_tried_at_fermi_levels": "above 3.63 eV", "formation_energy_in_r2scan_ev": 6.75, "correction_included_in_hse06_ev": 0.34, "bonds_of_the_added_Se": "Si at 2.17, Si at 2.26 Å", "trapped_pairs": [{"what": "a pair of electrons", "mainly_on": [{"atom": "Si66", "share": 0.48, "from_the_added_atom_angstrom": 6.0, "bonds": "O at 1.63, N at 1.74 Å"}, {"atom": "N12", "share": 0.12, "from_the_added_atom_angstrom": 6.0, "bonds": "Si at 1.70, Si at 1.70, Si at 1.74 Å"}]}], "unpaired_electrons_tried_in_either_method": [0, 2], "starts": {"HSE06": 1, "r²SCAN": 25}, "largest_force_ev_per_angstrom": 0.024, "relaxed_positions_of_atoms_that_moved_over_0.15_angstrom": {"N1": [1.23, 4.4, 6.32], "N7": [5.22, 1.9, 3.46], "N8": [0.29, 0.46, 10.18], "N12": [9.89, 7.65, 6.69], "N15": [5.66, 1.42, 9.47], "N21": [2.28, 10.18, 10.79], "N31": [3.23, 10.59, 2.8], "N35": [4.72, 0.43, 1.18], "N41": [8.48, 2.02, 9.51], "O46": [5.54, 7.52, 5.79], "O47": [2.02, 2.63, 8.48], "O50": [2.87, 4.97, 8.97], "O51": [4.25, 0.19, 7.07], "O56": [1.52, 6.94, 7.84], "O57": [3.24, 6.35, 5.88], "O61": [2.96, 3.36, 2.67], "O63": [10.3, 3.71, 8.37], "Si66": [0.95, 7.21, 6.34], "Si69": [4.75, 0.31, 2.92], "Si81": [7.27, 0.84, 9.35], "Si87": [4.58, 8.0, 8.73], "Si92": [3.68, 10.15, 1.06], "Si95": [1.27, 11.29, 0.81], "Si97": [3.91, 7.84, 5.74], "Si100": [2.21, 6.45, 9.15], "Si109": [9.38, 1.07, 10.58], "Se110": [5.17, 9.9, 9.58]}}], "notes_on_the_results": {"warnings": ["In Si₃N₄, in both HSE06 and r²SCAN, a longer search lowered a few sites of defects in place of N by 2 eV or more, as the network rebonded about them, so these formation energies are the least settled."]}}